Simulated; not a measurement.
{"formula": "Ta5Fe4P4", "space_group": "I4/m", "property": "Bader charges", "method": {"name": "r²SCAN, with Bader's analysis of the density", "program": "our DFT code", "known_error": "In our tests on over 100 crystals, our DFT code's and VASP's mean charges of an element differed by 0.01 e in the median, and by about 0.3 e at most, in perchlorates, where our DFT code's match a calculation with all the electrons."}, "notes": ["Sites are numbered by element in the order of the structure's list, and are given only where an element's atoms differ by 0.05 e or more.", "A Bader charge is not an oxidation state: in a salt it's usually smaller, and in an alloy it also counts how the atoms share the space.", "Our own script averages the atoms' charges, and gives any maximum of the density on a bond between two like atoms of a non-metal or metalloid to those atoms.", "Electrons between the atoms, as in an electride, count as an atom's unless the density has a maximum there.", "The values leave out spin–orbit coupling.", "The remaining notes are on the crystal's structure and ground state.", "r²SCAN puts the magnetic metals Cr, Fe and Co too low in energy beside many of their compounds, so one that has been made can seem unstable, most of all where that element is among its competing phases.", "r²SCAN can give a metal moments that are too large, or that the real one lacks, and can choose the wrong order."], "values": {"mean_charges_e": {"Ta": 1.08, "Fe": 0.16, "P": -1.5}, "charges_of_unlike_sites_e": {"Ta1": 0.74, "Ta2": 1.16}, "mean_basin_volumes_Å3": {"Ta": 14.0, "Fe": 10.5, "P": 15.6}}, "structure": {"cell": {"a": 9.993, "c": 3.492}, "sites": [["Ta", "2a", 0, 0, 0], ["Ta", "8h", 0.3032, 0.3685, 0], ["Fe", "8h", 0.1046, 0.5819, 0], ["P", "8h", 0.0556, 0.2544, 0]], "relaxed_in": "r²SCAN", "starting_structure": "a guess, made by putting other elements into another crystal's structure, and relaxing or resizing it with learned potentials"}, "ground_state": {"method": "r²SCAN", "program": "our DFT code", "energy_above_hull_meV_per_atom": 29, "magnetic_order": "antiferromagnetic"}, "run_times": {"this_property": ["Our DFT code, r²SCAN single point with Bader charges (26 atoms, 252 k-points, spin-polarised): 3.9 min on 16 vCPUs (Intel Xeon)."]}}